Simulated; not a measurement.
{"formula": "Pd2US4", "space_group": "I4_1/a", "property": "surface energy and band edges", "of": {"face": "(2 1 3)", "terminations": ["S, with 2 Pd (out of 3 Pd) at 0.29 Å and S at 1.07 Å beneath it as cut", "S, with Pd (out of 3 Pd) at 0.29 Å and S at 1.07 Å beneath it as cut"]}, "method": {"name": "r²SCAN on a slab", "program": "dft"}, "notes": ["The cut isn't flat, but goes round some atoms.", "The cut breaks 8.8 Pd–S (2.33 to 2.35 Å) and 5.3 U–S (2.80 to 2.91 Å) bonds per nm², for the two new faces together.", "The slab's two sides differ, so its energy and stress are their means, and any pair of numbers is in the order of the terminations.", "The slab is bare and stoichiometric. A learned potential (PET-OMat) chose its cut and starting positions, from which r²SCAN relaxed it, with its middle held.", "The values leave out spin–orbit coupling.", "The remaining notes are on the crystal's structure and ground state.", "A partly filled 5f shell has several states in r²SCAN, and a calculation can end in one that is up to 0.1 eV per atom above the lowest, with another gap and another ranking of the magnetic orders.", "The ground state's moments on uranium are the spins alone, without the orbital moments that spin–orbit coupling brings. The real moments on uranium, and their order, may be quite different, or they may vanish.", "r²SCAN puts the filled 5f levels of uranium too high and the empty ones too low, so the real gap may be much wider than r²SCAN's.", "The ground state's two gaps alone don't show whether spin–orbit coupling has inverted the bands.", "With spin–orbit coupling a gap in r²SCAN is usually too narrow, unless the bands are inverted, so it needn't be nearer the real one than the gap without.", "r²SCAN can choose the wrong magnetic order, or give one to a crystal that really has none."], "values": {"mean_surface_energy_J_per_m2": null, "ionisation_energy_eV": null, "electron_affinity_eV": null}, "structure": {"origin_choice": 2, "cell": {"a": 6.792, "c": 11.876}, "sites": [["Pd", "8c", 0, 0, 0], ["U", "4b", 0, 0.25, 0.625], ["S", "16f", 0.1505, 0.0516, 0.8242]], "relaxed_in": "r²SCAN", "starting_structure": "a calculated one from the Materials Project", "slab": {"atoms": 112, "thickness_A": 19.3, "surface_cell": {"a": 7.64, "b": 15.19, "gamma": 78.5}}}, "ground_state": {"method": "r²SCAN", "program": "dft", "energy_above_hull_meV_per_atom": 7, "magnetic_order": "ferromagnetic"}, "notes_on_the_results": {"notes": ["The slab, or the cell that it's set against, may not have kept the crystal's state of spins and orbitals, since the slab has under a quarter of that cell's gap. More than 3.5 Å below the face, neighbouring atoms move 0.5 Å against each other as the slab relaxes, so it may no longer be a piece of this crystal. So its figures are unreliable, and none is given as a value."], "on_the_method": {"known_error": "None applies, since it gives no value."}}, "run_times": {"this_property": ["The learned potential PET-OMat, first guess at the structure, which DFT may not use (14 atoms): 8 s on 4 vCPUs (AMD EPYC).", "The learned potential PET-OMat, screening and relaxations of candidate slabs, 3 runs (at most 96 atoms): from 71 s (1 face) to 3.5 min (12 faces) on 16 vCPUs, summing to 6.7 min.", "r²SCAN single point, 20 runs (spin-polarised): from 48 s (28 atoms, 9 k-points, cell with vacuum) to 18 min (112 atoms, 8 k-points, cell with vacuum) on 16 vCPUs, summing to 2.1 h.", "r²SCAN single point, 3 runs (spin-polarised, cell with vacuum): from 23 min (84 atoms, 40 k-points) to 38 min (112 atoms, 32 k-points) on 32 vCPUs (Intel Xeon), summing to 91 min.", "r²SCAN single point (14 atoms, 120 k-points, spin-polarised): 2.1 min on 4 vCPUs (Intel Xeon).", "r²SCAN relaxation in a fixed cell, 8 runs (spin-polarised, cell with vacuum): from 1.9 min (28 atoms, 12 k-points, 6 steps) to 20 min (70 atoms, 6 k-points, 11 steps) on 16 vCPUs (Intel Xeon), summing to 82 min.", "r²SCAN relaxation in a fixed cell (112 atoms, 15 k-points, spin-polarised, cell with vacuum, 15 steps): 57 min on 32 vCPUs (Intel Xeon).", "r²SCAN single point with band energies, 3 runs (spin-polarised, cell with vacuum): from 7.0 min (42 atoms, 25 k-points, bands at 20 k-points) to 16 min (84 atoms, 12 k-points, bands at 17 k-points) on 16 vCPUs (Intel Xeon), summing to 32 min.", "r²SCAN single point with band energies, 2 runs (14 atoms, bands at 1 k-point, spin-polarised): 16 s (3×3×3 k-mesh) and 35 s (75 k-points) on 4 vCPUs (Intel Xeon).", "HSE06 single point with band energies, 2 runs (14 atoms, 3×3×3 k-mesh, bands at 5 k-points, spin-polarised): 3.1 to 13 min each on 16 vCPUs (Intel Xeon).", "PBEsol+U single point, 2 runs (14 atoms, 16 k-points, spin-polarised): 23 to 38 s each on 4 vCPUs (AMD EPYC).", "PBEsol+U search for the lowest filling of the orbitals (14 atoms, 16 k-points, spin-polarised, light settings): 8.2 min on 4 vCPUs (AMD EPYC).", "HSE06 single point, 2 runs (28 atoms, 9 k-points, spin-polarised, cell with vacuum): 2.1 to 2.9 h each on 16 vCPUs.", "HSE06 single point, with its SCF unconverged (56 atoms, 6 k-points, spin-polarised, cell with vacuum): 16 min on 32 vCPUs (Intel Xeon).", "HSE06 single point, unfinished (56 atoms, 6 k-points, spin-polarised, cell with vacuum): 5.0 h on 32 vCPUs (Intel Xeon).", "Together these used 398 vCPU-hours.", "These runs were for 4 cuts of its faces together."]}}